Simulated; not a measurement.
{"series": "Core levels after adsorption of InMe3 on hydroxylated HfO₂", "what_changes": "its form and face", "about": "These values are gathered from the members' own records, and the series may have further members that aren't given here. A pair of members is compared in the methods that have both. The methods disagree on it if two put it in opposite orders, each by more than any stated margin, and it's otherwise too close to tell if one is within that margin. Signs are counted likewise. A percentage is null where the mean size is within the margin. Agreement between methods doesn't show that they're right.", "quantities": [{"quantity": "In 3d5/2 binding energy from the clean face's vacuum level, in eV", "methods_and_checks": ["Plane-wave PAW DFT in VASP 6.6.1, as the difference of total energies with and without a core hole, corrected on a surface for the hole's periodic images. Each functional takes the same structure, which r²SCAN+rVV10 in our DFT code relaxed, mostly from a learned potential's proposal. Each element's binding energies are tied to one measured line, so the functionals' agreement on their size shows little, and it's their changes between members that test them. The runs have a frozen core, and on our test molecules r²SCAN's 2p shifts of Al, Si, P and S were on average 6 to 7% larger than all-electron PySCF's, by up to 0.6 eV, and some metals' were off by as large a share or more. A small shift whose initial- and final-state parts nearly cancel can be off by a larger one. A member with unlike atoms of an element gives the sort that its note names. Unless the quantity names an element, that atom can be of another element from one member to the next, as the one that binds comes first. Outside metals each face has its own zero, its vacuum level, so a change of binding energy between faces includes that of their potentials, and spectra wouldn't show it as it stands. Members can differ in their site and coverage, and their own records have the known errors."], "members": [{"member": "hydroxylated monoclinic HfO₂(-111), with 2.3 terminal OH and 2.3 bridging OH per nm²", "note": "3d5/2 of In in InMe3, bonded to 3 C, and to O of the surface; its sort is unchecked against measurements", "r²SCAN": 449.43, "HSE06": 449.44, "PBEsol": 449.33}, {"member": "amorphous HfO₂ with 6.7 OH per nm²", "note": "3d5/2 of In in InMe3, bonded to 3 C, and to O of the surface; its sort is unchecked against measurements", "r²SCAN": 447.96, "HSE06": 447.97, "PBEsol": 447.94}], "agreement": {"margin": 0.1, "all methods": {"on_each_member's_sign": {"agree": 2, "disagree": 0}, "on_each_pair's_order": {"agree": 1, "disagree": 0}}, "HSE06 against r²SCAN": {"on_each_member's_sign": {"agree": 2, "disagree": 0}, "on_each_pair's_order": {"agree": 1, "disagree": 0}, "mean_difference": 0.01, "mean_absolute_difference_as_percent_of_the_mean_size": 0.0, "mean_absolute_difference_in_changes_between_members_as_percent_of_their_mean_size": 0.0}, "PBEsol against r²SCAN": {"on_each_member's_sign": {"agree": 2, "disagree": 0}, "on_each_pair's_order": {"agree": 1, "disagree": 0}, "mean_difference": -0.06, "mean_absolute_difference_as_percent_of_the_mean_size": 0.0, "mean_absolute_difference_in_changes_between_members_as_percent_of_their_mean_size": 5.4}}}, {"quantity": "shift from free InMe3's In bonded to 3 C, in eV", "methods_and_checks": ["Plane-wave PAW DFT in VASP 6.6.1, as the difference of total energies with and without a core hole, corrected on a surface for the hole's periodic images. Each functional takes the same structure, which r²SCAN+rVV10 in our DFT code relaxed, mostly from a learned potential's proposal. Each element's binding energies are tied to one measured line, so the functionals' agreement on their size shows little, and it's their changes between members that test them. The runs have a frozen core, and on our test molecules r²SCAN's 2p shifts of Al, Si, P and S were on average 6 to 7% larger than all-electron PySCF's, by up to 0.6 eV, and some metals' were off by as large a share or more. A small shift whose initial- and final-state parts nearly cancel can be off by a larger one. A member with unlike atoms of an element gives the sort that its note names. Unless the quantity names an element, that atom can be of another element from one member to the next, as the one that binds comes first. Outside metals each face has its own zero, its vacuum level, so a change of binding energy between faces includes that of their potentials, and spectra wouldn't show it as it stands. Members can differ in their site and coverage, and their own records have the known errors."], "members": [{"member": "hydroxylated monoclinic HfO₂(-111), with 2.3 terminal OH and 2.3 bridging OH per nm²", "note": "3d5/2 of In in InMe3, bonded to 3 C, and to O of the surface; counted from free InMe3's In bonded to 3 C; its sort is unchecked against measurements", "r²SCAN": -1.06, "HSE06": -1.06, "PBEsol": -1.17}, {"member": "amorphous HfO₂ with 6.7 OH per nm²", "note": "3d5/2 of In in InMe3, bonded to 3 C, and to O of the surface; counted from free InMe3's In bonded to 3 C; its sort is unchecked against measurements", "r²SCAN": -2.53, "HSE06": -2.52, "PBEsol": -2.56}], "agreement": {"margin": 0.1, "all methods": {"on_each_member's_sign": {"agree": 2, "disagree": 0}, "on_each_pair's_order": {"agree": 1, "disagree": 0}}, "HSE06 against r²SCAN": {"on_each_member's_sign": {"agree": 2, "disagree": 0}, "on_each_pair's_order": {"agree": 1, "disagree": 0}, "mean_difference": 0.005, "mean_absolute_difference_as_percent_of_the_mean_size": 0.3, "mean_absolute_difference_in_changes_between_members_as_percent_of_their_mean_size": 0.7}, "PBEsol against r²SCAN": {"on_each_member's_sign": {"agree": 2, "disagree": 0}, "on_each_pair's_order": {"agree": 1, "disagree": 0}, "mean_difference": -0.07, "mean_absolute_difference_as_percent_of_the_mean_size": 3.9, "mean_absolute_difference_in_changes_between_members_as_percent_of_their_mean_size": 5.4}}}, {"quantity": "C 1s binding energy from the clean face's vacuum level, in eV", "methods_and_checks": ["Plane-wave PAW DFT in VASP 6.6.1, as the difference of total energies with and without a core hole, corrected on a surface for the hole's periodic images. Each functional takes the same structure, which r²SCAN+rVV10 in our DFT code relaxed, mostly from a learned potential's proposal. Each element's binding energies are tied to one measured line, so the functionals' agreement on their size shows little, and it's their changes between members that test them. The runs have a frozen core, and on our test molecules r²SCAN's 2p shifts of Al, Si, P and S were on average 6 to 7% larger than all-electron PySCF's, by up to 0.6 eV, and some metals' were off by as large a share or more. A small shift whose initial- and final-state parts nearly cancel can be off by a larger one. A member with unlike atoms of an element gives the sort that its note names. Unless the quantity names an element, that atom can be of another element from one member to the next, as the one that binds comes first. Outside metals each face has its own zero, its vacuum level, so a change of binding energy between faces includes that of their potentials, and spectra wouldn't show it as it stands. Members can differ in their site and coverage, and their own records have the known errors."], "members": [{"member": "hydroxylated monoclinic HfO₂(-111), with 2.3 terminal OH and 2.3 bridging OH per nm²", "note": "1s of C in InMe3, bonded to 3 H and In, and to Hf of the surface; its sort is unchecked against measurements", "r²SCAN": 288.44, "HSE06": 288.51, "PBEsol": 288.53}, {"member": "amorphous HfO₂ with 6.7 OH per nm²", "note": "1s of C in InMe3, bonded to 3 H and In; its sort is unchecked against measurements", "r²SCAN": 287.27, "HSE06": 287.31, "PBEsol": 287.36}], "agreement": {"margin": 0.1, "all methods": {"on_each_member's_sign": {"agree": 2, "disagree": 0}, "on_each_pair's_order": {"agree": 1, "disagree": 0}}, "HSE06 against r²SCAN": {"on_each_member's_sign": {"agree": 2, "disagree": 0}, "on_each_pair's_order": {"agree": 1, "disagree": 0}, "mean_difference": 0.055, "mean_absolute_difference_as_percent_of_the_mean_size": 0.0, "mean_absolute_difference_in_changes_between_members_as_percent_of_their_mean_size": 2.6}, "PBEsol against r²SCAN": {"on_each_member's_sign": {"agree": 2, "disagree": 0}, "on_each_pair's_order": {"agree": 1, "disagree": 0}, "mean_difference": 0.09, "mean_absolute_difference_as_percent_of_the_mean_size": 0.0, "mean_absolute_difference_in_changes_between_members_as_percent_of_their_mean_size": 0.0}}}, {"quantity": "shift from free InMe3's C bonded to 3 H and In, in eV", "methods_and_checks": ["Plane-wave PAW DFT in VASP 6.6.1, as the difference of total energies with and without a core hole, corrected on a surface for the hole's periodic images. Each functional takes the same structure, which r²SCAN+rVV10 in our DFT code relaxed, mostly from a learned potential's proposal. Each element's binding energies are tied to one measured line, so the functionals' agreement on their size shows little, and it's their changes between members that test them. The runs have a frozen core, and on our test molecules r²SCAN's 2p shifts of Al, Si, P and S were on average 6 to 7% larger than all-electron PySCF's, by up to 0.6 eV, and some metals' were off by as large a share or more. A small shift whose initial- and final-state parts nearly cancel can be off by a larger one. A member with unlike atoms of an element gives the sort that its note names. Unless the quantity names an element, that atom can be of another element from one member to the next, as the one that binds comes first. Outside metals each face has its own zero, its vacuum level, so a change of binding energy between faces includes that of their potentials, and spectra wouldn't show it as it stands. Members can differ in their site and coverage, and their own records have the known errors."], "members": [{"member": "hydroxylated monoclinic HfO₂(-111), with 2.3 terminal OH and 2.3 bridging OH per nm²", "note": "1s of C in InMe3, bonded to 3 H and In, and to Hf of the surface; counted from free InMe3's C bonded to 3 H and In; its sort is unchecked against measurements", "r²SCAN": -0.9, "HSE06": -0.87, "PBEsol": -0.94}, {"member": "amorphous HfO₂ with 6.7 OH per nm²", "note": "1s of C in InMe3, bonded to 3 H and In; counted from free InMe3's C bonded to 3 H and In; its sort is unchecked against measurements", "r²SCAN": -2.08, "HSE06": -2.07, "PBEsol": -2.11}], "agreement": {"margin": 0.1, "all methods": {"on_each_member's_sign": {"agree": 2, "disagree": 0}, "on_each_pair's_order": {"agree": 1, "disagree": 0}}, "HSE06 against r²SCAN": {"on_each_member's_sign": {"agree": 2, "disagree": 0}, "on_each_pair's_order": {"agree": 1, "disagree": 0}, "mean_difference": 0.02, "mean_absolute_difference_as_percent_of_the_mean_size": 1.3, "mean_absolute_difference_in_changes_between_members_as_percent_of_their_mean_size": 1.7}, "PBEsol against r²SCAN": {"on_each_member's_sign": {"agree": 2, "disagree": 0}, "on_each_pair's_order": {"agree": 1, "disagree": 0}, "mean_difference": -0.035, "mean_absolute_difference_as_percent_of_the_mean_size": 2.3, "mean_absolute_difference_in_changes_between_members_as_percent_of_their_mean_size": 0.8}}}, {"quantity": "shift from the substrate's own line, of a surface atom that the species has changed, in eV", "methods_and_checks": ["Plane-wave PAW DFT in VASP 6.6.1, as the difference of total energies with and without a core hole, corrected on a surface for the hole's periodic images. Each functional takes the same structure, which r²SCAN+rVV10 in our DFT code relaxed, mostly from a learned potential's proposal. Each element's binding energies are tied to one measured line, so the functionals' agreement on their size shows little, and it's their changes between members that test them. The runs have a frozen core, and on our test molecules r²SCAN's 2p shifts of Al, Si, P and S were on average 6 to 7% larger than all-electron PySCF's, by up to 0.6 eV, and some metals' were off by as large a share or more. A small shift whose initial- and final-state parts nearly cancel can be off by a larger one. A member with unlike atoms of an element gives the sort that its note names. Unless the quantity names an element, that atom can be of another element from one member to the next, as the one that binds comes first. Outside metals each face has its own zero, its vacuum level, so a change of binding energy between faces includes that of their potentials, and spectra wouldn't show it as it stands. Members can differ in their site and coverage, and their own records have the known errors."], "members": [{"member": "hydroxylated monoclinic HfO₂(-111), with 2.3 terminal OH and 2.3 bridging OH per nm²", "note": "4f7/2 of surface Hf bonded to 6 O, and to C of the species; its sort is unchecked against measurements", "r²SCAN": -0.04, "HSE06": -0.04, "PBEsol": -0.04}, {"member": "amorphous HfO₂ with 6.7 OH per nm²", "note": "1s of surface O bonded to 3 Hf, and to In of the species; its sort is unchecked against measurements", "r²SCAN": 0.03, "HSE06": 0.03, "PBEsol": 0.0}], "agreement": {"margin": 0.1, "all methods": {"on_each_member's_sign": {"agree": 0, "disagree": 0, "too_close_to_tell": 2}, "on_each_pair's_order": {"agree": 0, "disagree": 0, "too_close_to_tell": 1}}, "HSE06 against r²SCAN": {"on_each_member's_sign": {"agree": 0, "disagree": 0, "too_close_to_tell": 2}, "on_each_pair's_order": {"agree": 0, "disagree": 0, "too_close_to_tell": 1}, "mean_difference": 0.0, "mean_absolute_difference_as_percent_of_the_mean_size": null, "mean_absolute_difference_in_changes_between_members_as_percent_of_their_mean_size": null}, "PBEsol against r²SCAN": {"on_each_member's_sign": {"agree": 0, "disagree": 0, "too_close_to_tell": 2}, "on_each_pair's_order": {"agree": 0, "disagree": 0, "too_close_to_tell": 1}, "mean_difference": -0.015, "mean_absolute_difference_as_percent_of_the_mean_size": null, "mean_absolute_difference_in_changes_between_members_as_percent_of_their_mean_size": null}}}]}